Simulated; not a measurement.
{"formula": "HfP2S6", "space_group": "R3", "property": "phonon spectrum", "method": {"name": "harmonic phonons by finite displacements in r²SCAN+rVV10", "program": "The DFT code for the forces and phonopy 4.13 for the dynamical matrices, with our own scripts for the force constants, their interpolation and the sums", "known_error": "In our tests of r²SCAN on insulators without moments, the highest optical frequency at Γ, without any longitudinal shift, was typically 1.3% from the measured one (91 crystals) and the entropy at 298 K 1.2% (62), with nine in ten within about 6 and 4%, but one soft polar mode was 30% too low. Those tests had phonopy's usual interpolation, and not this one, which hasn't been tested against measurement. It's least sure for the softest sound waves, which it can make too stiff or too soft, and so for the displacements, above all in layers, chains or molecules."}, "notes": ["The force constants are from frozen waves at 4 distinct wavevectors, on a superlattice that is at least 12 Å across. One further wave was calculated apart, and the interpolation doesn't use it.", "The LO–TO splitting is from Born charges and ε∞ found by perturbation theory with r²SCAN.", "The optical frequencies at Γ are without the shift of the longitudinal modes.", "The sums over the modes are given whether or not the crystal survives to each temperature, and leave out anharmonicity and thermal expansion.", "An instability between the calculated wavevectors could be missed, as could a weak one to a uniform strain.", "The Debye temperature is that of a Debye spectrum with the same mean frequency, and can lie far from the usual one, which rests on the sound waves.", "Wavevectors q are in the reciprocal axes of the conventional cell.", "The values leave out spin–orbit coupling.", "The remaining notes are on the crystal's structure and ground state.", "The gap in r²SCAN+rVV10 is typically 20 to 30% too narrow, by our tests."], "caution": "Some of these results are doubtful; see the notes after them.", "values": {"has_imaginary_modes": false, "highest_frequency_cm-1": 610, "optical_frequencies_at_gamma_cm-1": [102, 108, 108, 135, 140, 140, 166, 182, 182, 218, 218, 279, 279, 282, 282, 286, 343, 397, 443, 558, 558, 568, 568, 580], "highest_longitudinal_frequency_at_gamma_cm-1": 606, "frequencies_at_zone_boundary_cm-1": {"q = (0, 0, 3/2)": [26, 26, 49, 104, 107, 107, 134, 140, 140, 164, 178, 178, 220, 220, 278, 278, 280, 284, 284, 353, 399, 445, 558, 558, 569, 569, 581], "q = (0, 1/2, 1)": [48, 55, 92, 94, 123, 125, 130, 146, 148, 160, 169, 174, 225, 229, 272, 276, 280, 281, 308, 328, 385, 450, 562, 568, 574, 580, 604], "q = (1/2, 0, 1/2)": [48, 54, 89, 93, 118, 128, 132, 145, 146, 161, 172, 175, 221, 231, 273, 275, 278, 285, 309, 326, 385, 449, 560, 570, 572, 582, 610]}, "dispersion_cm-1": {"(ζ, 0, 0)": {"ζ = 0": [0, 0, 0, 102, 109, 109, 135, 140, 146, 166, 182, 184, 218, 227, 279, 281, 282, 286, 306, 343, 397, 443, 558, 562, 568, 580, 606], "ζ = 3/4*": [43, 49, 71, 98, 115, 118, 128, 142, 147, 162, 175, 179, 221, 228, 275, 278, 279, 282, 299, 340, 391, 447, 561, 565, 572, 581, 593], "ζ = 3/2": [48, 55, 92, 94, 123, 125, 130, 146, 148, 160, 169, 174, 225, 229, 272, 276, 280, 281, 308, 328, 385, 450, 562, 568, 574, 580, 604]}, "(ζ, ζ, 0)": {"ζ = 0": [0, 0, 0, 102, 109, 109, 135, 140, 146, 166, 182, 184, 218, 227, 279, 281, 282, 286, 306, 343, 397, 443, 558, 562, 568, 580, 606], "ζ = 1/3*": [55, 81, 86, 89, 115, 125, 132, 139, 155, 160, 171, 172, 226, 230, 271, 276, 278, 283, 313, 325, 381, 450, 564, 567, 580, 586, 597], "ζ = 1/2": [48, 55, 92, 94, 123, 125, 130, 146, 148, 160, 169, 174, 225, 229, 272, 276, 280, 281, 308, 328, 385, 450, 562, 568, 574, 580, 604]}, "(0, 0, ζ)": {"ζ = 0": [0, 0, 0, 103, 109, 109, 135, 140, 140, 167, 182, 182, 218, 218, 279, 279, 282, 282, 286, 354, 397, 446, 558, 558, 568, 568, 580], "ζ = 3/4*": [20, 20, 35, 103, 107, 108, 134, 140, 140, 166, 179, 181, 219, 220, 279, 279, 283, 283, 283, 353, 398, 445, 558, 559, 568, 569, 580], "ζ = 3/2": [26, 26, 49, 104, 107, 107, 134, 140, 140, 164, 178, 178, 220, 220, 278, 278, 280, 284, 284, 353, 399, 445, 558, 558, 569, 569, 581]}}, "density_of_states": {"bin_width_cm-1": 40, "percent_of_modes": [1, 7, 10, 14, 11, 7, 11, 8, 4, 4, 0, 4, 0, 1, 16, 2]}, "mean_frequency_cm-1": 273, "mean_frequency_by_element_cm-1": {"Hf": 115, "P": 414, "S": 252}, "debye_temperature_of_the_mean_frequency_K": 523, "widest_gap_cm-1": 108, "branch_groups": [{"branches": 12, "range_cm-1": [0, 184], "kinetic_energy_percent": {"S": 66, "Hf": 22, "P": 12}}, {"branches": 2, "range_cm-1": [218, 231], "kinetic_energy_percent": {"S": 72, "P": 26}}, {"branches": 5, "range_cm-1": [271, 313], "kinetic_energy_percent": {"S": 90}}, {"branches": 1, "range_cm-1": [325, 354], "kinetic_energy_percent": {"S": 77, "P": 17}}, {"branches": 1, "range_cm-1": [381, 399], "kinetic_energy_percent": {"S": 87, "P": 13}}, {"branches": 1, "range_cm-1": [443, 450], "kinetic_energy_percent": {"S": 74, "P": 26}}, {"branches": 5, "range_cm-1": [558, 610], "kinetic_energy_percent": {"P": 66, "S": 34}}], "zero_point_energy_meV_per_atom": 50.7, "vibrational_free_energy_meV_per_atom": {"50 K": 50, "100 K": 47, "200 K": 33, "298 K": 11, "600 K": -98, "1000 K": -300}, "vibrational_entropy_J_per_K_mol_atoms": {"50 K": 2.7, "100 K": 8.2, "200 K": 18.3, "298 K": 26.1, "600 K": 42.0, "1000 K": 54.3}, "isochoric_heat_capacity_J_per_K_mol_atoms": {"50 K": 5.0, "100 K": 11.2, "200 K": 17.9, "298 K": 21.0, "600 K": 23.8, "1000 K": 24.5}, "isochoric_specific_heat_at_298_K_J_per_g_K": 0.436, "mean_on_site_force_constant_N_per_m": {"Hf": 208, "P": 382, "S": 158}, "rms_displacement_along_one_axis_at_298_K_Å": {"Hf": 0.099, "P": 0.096, "S": 0.114}, "rms_displacement_along_one_axis_at_0_K_Å": {"Hf": 0.035, "P": 0.047, "S": 0.055}, "rms_displacement_by_axis_at_298_K_Å": {"Hf": {"c": 0.116, "perpendicular to c": 0.09}, "P": {"c": 0.103, "perpendicular to c": 0.093}, "S": {"c": 0.123, "perpendicular to c": 0.11}}}, "structure": {"cell": {"a": 6.117, "c": 19.374}, "sites": [["Hf", "3a", 0, 0, 0], ["P", "3a", 0, 0, 0.2765], ["P", "3a", 0, 0, 0.3893], ["S", "9b", -0.001, 0.3611, 0.751], ["S", "9b", 0.0008, 0.636, 0.5816]], "relaxed_in": "r²SCAN+rVV10", "starting_structure": "a calculated one from the Alexandria database"}, "ground_state": {"method": "r²SCAN+rVV10", "program": "dft", "energy_above_hull_meV_per_atom": 0, "magnetic_order": "none"}, "notes_on_the_results": {"notes": ["For the interpolation, each force constant, apart from the dipoles' part, which is summed by Ewald's method, is shared among its pair's periodic images, with weights that fall as the seventh power of their distance, and the shares are then adjusted to meet Born and Huang's conditions of rotational invariance and zero stress. That leaves the modes at the superlattice's own wavevectors as they were calculated.", "Calculated apart, the lowest mode is 14 cm⁻¹ at q = (1/8, 0, 1/8), where the interpolation gives 16.", "The zone's boundary is listed only where a wave doubles the cell. The softest mode there has 44% of its kinetic energy on Hf, 42% on S and 14% on P, and moves the atoms mostly perpendicular to c.", "The displacements are rough, since they rest on long waves that slide layers, chains or molecules past one another.", "The dispersion's lines are in the reciprocal axes of the conventional cell, and run from Γ up to the wave that doubles the primitive cell. A point with * is interpolated, which is least sure for the lowest branches, and can make a real mode imaginary, or an imaginary one real. At ζ = 0 the longitudinal modes have their shift for that direction."]}, "run_times": {"this_property": ["r²SCAN+rVV10 single point, 2 runs (9 atoms): 13 s (128 k-points) and 30 s (200 k-points) on 4 vCPUs (AMD EPYC).", "r²SCAN+rVV10 single point, 108 runs: from 6 s (9 atoms, 128 k-points) to 2.4 min (72 atoms, 25 k-points) on 16 vCPUs, summing to 63 min.", "r²SCAN DFPT permittivity and Born charges with their ground state (9 atoms, 81 k-points, further k-points of its own for the field's response): 17 s on 16 vCPUs (Intel Xeon).", "phonopy, phonon spectrum and thermal properties from given force constants (9 atoms): 3 s on 4 vCPUs (AMD EPYC).", "phonopy, phonon spectrum and thermal properties from given force constants (9 atoms): 22 s on 1 vCPU (Intel Xeon).", "phonopy, phonon density of states from given force constants (9 atoms): 9 s on 1 vCPU (Intel Xeon).", "phonopy, phonon dispersion from given force constants (9 atoms): 1 s on 1 vCPU (Intel Xeon).", "Together these used 17 vCPU-hours."]}}